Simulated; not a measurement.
{"property": "binding of a point defect to a dislocation", "host": "AlSb", "host_structure": "zinc-blende", "dislocation": "90° Shockley partial", "burgers_vector": "1/6⟨112⟩, 2.52 Å long", "line": "⟨110⟩", "glide_plane": "{111}", "core": "Sb core", "form": "glide set, with the double-period reconstruction", "defect": "P in place of Sb", "series": ["Substitutes for Sb, and its vacancy, at the 90° Shockley partial (Sb core; double period) in AlSb, by defect", "P in place of Sb at the dislocations of AlSb, by dislocation"], "definition": "The defect's energy in the perfect crystal less that at its best place found at the core, each over the same cell without it, so that a positive value means attraction. The defect is defined by the atoms added and removed, and may take any shape. The main value has the Fermi level 40% of the way up each method's own gap, which is about as near to the middle as the clean cores stay neutral in both r²SCAN and HSE06, and on each side the charge that HSE06 makes stable there, among those found. The cores' own bands keep their filling.", "cell": "A periodic cell of 576 atoms, 17.5 Å long along the line, has two straight dislocations of opposite sign, joined by a ribbon of intrinsic stacking fault. Each lies 21 Å from the nearest other, and the cell was strained to cancel its mean stress, except along the line. The two cores are chemically unlike, and can carry opposite charges, which shifts each one's electrostatic potential. One dislocation takes the defect.", "method": "Plane-wave PAW DFT in our DFT code, at 0 K, with no vibrations or spin–orbit coupling. Every run has a cutoff of 330 eV (the middle of its fade, and below the program's default for many elements), with our DFT code's larger frozen core for Sb, and Gaussian smearing of 0.01 eV. r²SCAN relaxed the structures, at its own lattice. The values in HSE06 and a dielectric-dependent r²SCAN hybrid (9.7% exact exchange, which is 1/ε∞ in r²SCAN) are single points on those. Each supercell's energy follows our DFT code's search for lower electronic states, magnetic ones included. The reference is a perfect supercell of 576 atoms with the same length along the line. Forces are under 0.02 eV/Å, at the k-point (¼, ¼, ¼). Charged cells have Kumagai and Oba's correction, with r²SCAN's static permittivity (a mean of 11.6), and the two cells are aligned by the potential at the atoms farthest from the cores. A charge counts only where our own test finds its carriers bound to the defect, and not spread through the cell or along a core. A carrier that only a hybrid's own relaxation would trap is missed.", "search": "At the core the learned potential PET-MAD made 64 relaxations, from unlike sites and from random leaps. At each charge of the main search another learned potential relaxed 44 starts. DFT relaxed 44 structures: the lowest of those and some sites picked for their strain or bonding, and at other charges its own lowest and some with a bond opened, and some in or beside the form in which the clean core traps a pair of carriers. The perfect crystal was searched likewise, with 3 in DFT.", "known_errors": "This kind of calculation missed its small check against measurements. In Si, r²SCAN binds neutral O 44% and neutral B 90% more strongly than measured, and neutral Au 53% more weakly, though measurements average over sites. A weaker check of sites, mostly against images of nitride alloys, passed with 9 of 10: in eight cases in GaN, AlN and diamond (four from one experiment) r²SCAN puts the solute on the observed side of the core, as its size alone would, and in GaN it picks the dislocation that gathers more Al, but not the one that gathers more Mg. Binding energies in other hosts, and the charge levels, are unchecked. In 15 repeats, a cell with 1.8 times the atoms changed r²SCAN's binding by 0.025 eV (3%) on average, and by up to 0.08 eV (20%) for a charged dopant in GaAs. In 5, a longer line changed it by 0.016 eV (1%) on average. In 29 random cases, two searches from different seeds, one twice as wide and neither with exchanges of atoms, gave main values within 0.05 eV in 25. For a vacancy and an interstitial in SiC they differed by 0.6 and 0.7 eV (19 and 66%). In 6 cases the energy at some charge differed by over 0.1 eV, so the other charges and the levels are less sure. On 67 bindings in 14 semiconductors, r²SCAN in VASP differed by 0.024 eV (2%) on average, and at most by 0.18 eV (43%), for Cu in InP. That leaves out five in which VASP ended in another spin state, and those in which it gave no value. In 58 tests of r²SCAN, PBEsol and RPBE on small cells, these settings gave forces within 0.5% of those at 600 eV with the default cores.", "charge": {"at_the_core": 0, "in_the_perfect_crystal": 0}, "binding_energy_eV": {"r²SCAN": 0.42, "HSE06": 0.42, "dielectric-dependent r²SCAN hybrid": 0.43}, "agreement": "All find attraction. They span 0.01 eV, or 2% of their mean size.", "by_charge": {"+2": {"r²SCAN at the core": "leaves holes in a band", "r²SCAN in the perfect crystal": "leaves holes in a band"}, "0": {"r²SCAN at the core": "4 Al at 2.37–2.42 Å, 0.0 μB", "r²SCAN in the perfect crystal": "4 Al at 2.45 Å, 0.0 μB", "binding_eV": {"r²SCAN": 0.42, "HSE06": 0.42}}, "−1": {"r²SCAN at the core": "4 Al at 2.37–2.43 Å, 1.0 μB, but not stable while the clean core is neutral, so the core itself may hold these carriers", "r²SCAN in the perfect crystal": "not calculated"}, "−2": {"r²SCAN at the core": "4 Al at 2.38–2.44 Å, 0.0 μB, but not stable while the clean core is neutral, so the core itself may hold these carriers", "r²SCAN in the perfect crystal": "leaves electrons in a band"}, "−3": {"r²SCAN at the core": "4 Al at 2.39–2.44 Å, 1.0 μB, but not stable while the clean core is neutral, so the core itself may hold these carriers", "r²SCAN in the perfect crystal": "not calculated"}}, "charge_levels": {"about": "Transitions between the charges that count, in eV above the perfect crystal's valence edge, so with no shallow, hydrogen-like ones. HSE06 has only the charges that r²SCAN makes stable, or nearly so, in or near its gap, at the core or in the crystal. The core's are given only within the window in which the clean core stays neutral, as judged by the clean array's bands and by opening a bond to trap two carriers. Here it's narrowed by a deeper trap, which separate runs found by relaxing a guest's charged form without the guest.", "r²SCAN": {"crystal's_gap": 1.52, "in_the_perfect_crystal": "none found", "window": [0.31, 0.63], "at_the_core": "none found", "binding_eV_with_the_Fermi_level_at_the_window's_ends": [0.42, 0.43]}, "HSE06": {"crystal's_gap": 1.79, "in_the_perfect_crystal": "none found", "window": [0.31, 0.85], "at_the_core": "none found", "binding_eV_with_the_Fermi_level_at_the_window's_ends": [0.42, 0.44]}}, "by_place": {"about": "r²SCAN's binding at each unlike place that it relaxed, with the charge 0 there and in the perfect crystal. It leaves out 2 where the defect didn't hold that charge or the other dislocation changed, which may be lower.", "columns": ["x from the core's middle (Å)", "y", "the clean site's volume (% over the crystal's)", "nearest atoms", "binding (eV)"], "rows": [[-2.3, -4.3, -5.6, "4 Al at 2.37–2.42 Å", 0.42], [1.4, -4.2, -5.0, "4 Al at 2.39–2.43 Å", 0.33], [1.4, -4.2, -4.4, "4 Al at 2.39–2.46 Å", 0.25], [-9.9, 10.2, 0.1, "4 Al at 2.45 Å", 0.0, "between the dislocations"], [-3.0, -0.8, 7.9, "3 Al + 1 Sb at 2.41–2.67 Å", -0.32], [0.9, -0.8, 4.7, "3 Al + 1 Sb at 2.42–2.69 Å", -0.38]]}, "structures_in_r²SCAN": {"about": "Of the main states. Atoms are given in Å from the guest, with z along the line, and at the core y normal to {111}. The crystal's nearest neighbours are 2.68 Å apart. A Löwdin charge depends on its basis, and suits only a comparison of the two places.", "clean_core": {"period_ang": 8.74, "in_8.74_ang_of_line": {"rings_of_3_4_5_or_7_atoms": {"5": 4, "7": 8}, "atoms_without_their_four_usual_neighbours": {"Sb bonded to 3 Al and 1 Sb": 4}}, "shortest_and_longest_bonds_ang": {"Al–Sb": [2.61, 2.79], "Sb–Sb": [2.9, 2.9]}, "least_and_greatest_bond_angle_deg": [95, 133]}, "at_the_core": {"ang_from_the_core's_middle": 4.8, "side": "the extra half-plane's (compressed)", "clean_site's_Voronoi_volume_percent_over_the_crystal's": -5.6, "clean_site's_neighbours": {"Al": 4}, "electron's_potential_energy_at_the_clean_site_over_the_far_atoms'_eV": -0.1, "nearest_atoms": "4 Al at 2.37–2.42 Å", "ang_off_its_site": 0.04, "host_atoms_that_moved_over_0.3_bonds": 0, "Lowdin_charge_e": -0.32, "moment_added_to_the_cell_muB": 0.0, "atoms": ["P 0.00 0.00 0.00", "Al 2.21 0.84 0.21", "Al -1.06 0.84 1.98", "Al -0.01 -2.41 0.00", "Al -1.00 0.95 -2.00", "Sb 1.88 3.49 0.75", "Sb -0.76 3.50 1.90", "Sb 3.63 0.02 -1.93", "Sb -3.55 0.17 -2.16", "Sb -3.60 0.12 2.14", "Sb -2.48 -3.39 -0.01", "Sb 1.21 -3.40 2.16", "Sb 1.20 -3.42 -2.15", "Sb 0.08 0.15 -4.30", "Sb 3.64 0.03 2.29", "Sb 0.08 0.15 4.32", "Sb -0.74 3.65 -2.22"]}, "in_the_perfect_crystal": {"nearest_atoms": "4 Al at 2.45 Å", "ang_off_its_site": 0.0, "host_atoms_that_moved_over_0.3_bonds": 0, "Lowdin_charge_e": -0.32, "moment_added_to_the_cell_muB": 0.0, "relaxation_volume_from_the_cell's_pressure_ang3": -21.3, "atoms": ["P 0.00 0.00 0.00", "Al 0.00 -2.45 0.00", "Al 2.31 0.82 0.00", "Al -1.15 0.81 -2.00", "Al -1.15 0.81 2.00", "Sb -1.24 3.51 -2.15", "Sb -1.24 3.51 2.15", "Sb -3.72 0.00 2.15", "Sb 3.72 0.00 2.15", "Sb 2.48 3.51 0.00", "Sb -3.72 0.00 -2.15", "Sb 1.24 -3.51 2.15", "Sb 3.72 0.00 -2.15", "Sb 1.24 -3.51 -2.15", "Sb -2.48 -3.51 0.00", "Sb 0.00 0.00 -4.31", "Sb 0.00 0.00 4.31"]}}, "run_times": ["r²SCAN relaxation of the host alone in the dipole's cell, with a search for lower electronic states, in our DFT code (576 atoms): 659 s on 32 vCPUs (AMD EPYC).", "a search of a defect's sites and shapes, with the learned potential PET-MAD, 2 runs (576 atoms): 138 to 201 s each on 16 vCPUs (AMD EPYC).", "r²SCAN relaxation of the defect in the dipole's cell, with a search for lower electronic states, in our DFT code, 44 runs (576 atoms): 34 to 148 s each on one H100.", "relaxations with a learned potential, and not DFT, 8 runs (576 atoms): 2 to 21 s each on one shared H100.", "r²SCAN relaxation of the host after the guest has left, in the dipole's cell, with a search for lower electronic states, in our DFT code, 4 runs (576 atoms): 76 to 103 s each on one H100.", "HSE06 single point of the defect in the dipole's cell, with a search for lower electronic states, in our DFT code, 3 runs (576 atoms): 65 to 67 s each on one H100.", "HSE06 single point of the host alone in the dipole's cell, with a search for lower electronic states, in our DFT code (576 atoms): 63 s on one H100.", "r²SCAN relaxation of carriers that the clean core traps, in the dipole's cell, with a search for lower electronic states, in our DFT code, 2 runs (576 atoms): 58 to 95 s each on one H100.", "HSE06 single point of carriers that the clean core traps, in the dipole's cell, with a search for lower electronic states, in our DFT code (576 atoms): 68 s on one H100.", "dielectric-dependent r²SCAN hybrid single point of the defect in the dipole's cell, with a search for lower electronic states, in our DFT code (576 atoms): 91 s on one H100.", "dielectric-dependent r²SCAN hybrid single point of the host alone in the dipole's cell, with a search for lower electronic states, in our DFT code (576 atoms): 90 s on one H100.", "r²SCAN relaxation of the host alone in the perfect supercell, with a search for lower electronic states, in our DFT code (576 atoms): 31 s on one H100.", "r²SCAN relaxation of the defect in the perfect supercell, with a search for lower electronic states, in our DFT code, 3 runs (576 atoms): 33 to 47 s each on one H100.", "HSE06 single point of the defect in the perfect supercell, with a search for lower electronic states, in our DFT code (576 atoms): 64 s on one H100.", "HSE06 single point of the host alone in the perfect supercell, with a search for lower electronic states, in our DFT code (576 atoms): 67 s on one H100.", "dielectric-dependent r²SCAN hybrid single point of the defect in the perfect supercell, with a search for lower electronic states, in our DFT code (576 atoms): 94 s on one H100.", "dielectric-dependent r²SCAN hybrid single point of the host alone in the perfect supercell, with a search for lower electronic states, in our DFT code (576 atoms): 93 s on one H100."]}